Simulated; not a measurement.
{"formula": "LaCu2Si2", "space_group": "I4/mmm", "property": "pair of antisites", "of": {"defect": "Cu and Si on each other's sites", "charge": 0}, "method": {"name": "r²SCAN supercell, relaxed in a fixed cell", "program": "dft", "known_error": "It wasn't checked against measurement; in our tests larger cells changed it by up to 0.52 eV, and may change it by more where the two atoms aren't neighbours or leave their sites."}, "notes": ["Two nearby atoms of unlike elements, from among Cu, La and Si, were exchanged in a supercell of 50 atoms that repeats every 9.3 Å, and all atoms were relaxed in the fixed cell."], "caution": "The crystal's structure or ground state is in some doubt; see the notes after the results.", "structure": {"cell": {"a": 4.153, "c": 9.875}, "sites": [["La", "2a", 0, 0, 0], ["Cu", "4d", 0, 0.5, 0.25], ["Si", "4e", 0, 0, 0.3765]], "relaxed_in": "r²SCAN", "starting_structure": "a calculated one from the Materials Project"}, "values": {"energy_to_exchange_two_nearby_atoms_eV": 1.34}, "ground_state": {"method": "r²SCAN", "program": "dft", "energy_above_hull_meV_per_atom": 0, "magnetic_order": "none"}, "notes_on_the_results": {"notes": ["The cheapest pair that stays exchanged is Cu–Si (2.42 Å), whose exchange takes 1.34 eV.", "The mean distance to the atoms that were nearest to each site goes from 2.42 to 2.45 Å with Si on Cu's site (3 Si and 1 Cu, which end at 2.33 to 2.49 Å) and from 2.43 to 2.46 Å with Cu on Si's site (2 Si and 3 Cu, which end at 2.33 to 2.54 Å).", "A learned potential (PET-OMat) gave DFT its first guesses, and found no other low minimum by pushing the atoms around this pair, leaving aside any in which it goes back. Also relaxed: La–Si (3.18 Å), 4.47 eV higher; Cu–La (5.26 Å), 4.91 eV higher; La–Si (3.72 Å), 5.43 eV higher. Part of that comparison is only on the relaxation's coarser k-points. Cu–La (3.23 Å) doesn't count, since on relaxing one of the two atoms goes back to its own site.", "The remaining notes are on the crystal's structure and ground state.", "Learned potentials relaxed some other structures of this formula and put them higher, and DFT didn't calculate them, so one may still be lower."]}, "run_times": {"this_property": ["The learned potential PET-OMat, relaxations of a supercell with an antisite pair, 2 runs (50 atoms): 27 s (3 defect positions) and 49 s (2 defect positions) on 16 vCPUs.", "r²SCAN relaxation in a fixed cell, 8 runs (50 atoms, 3×3×3 k-mesh): from 54 s (4 steps) to 3.5 min (18 steps) on 16 vCPUs (AMD EPYC), summing to 12 min.", "r²SCAN single point, 15 runs: from 23 s (5 atoms, 1,750 k-points) to 3.2 min (50 atoms, 175 k-points) on 16 vCPUs (AMD EPYC), summing to 25 min.", "r²SCAN single point (5 atoms, 270 k-points): 13 s on 4 vCPUs (Intel Xeon).", "Together these used 10 vCPU-hours.", "Its runs, timed or not, include those on the perfect crystal."]}}